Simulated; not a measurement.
{"property": "core-level binding energies and their shifts (XPS)", "molecule": "Mn2(CO)10", "molecule_name": "dimanganese decacarbonyl", "structure_from": "One conformer of a single free molecule, which r²SCAN+rVV10 in our DFT code relaxed from the learned potential OrbMol's. Some such vapours are largely dimers, and some of these compounds may never have been made.", "definition": "A binding energy is the energy that takes one electron out of that atom's core shell, with the other electrons relaxed and the nuclei held, as in the main line of an X-ray photoelectron spectrum (XPS). It counts from the vacuum level. A shift is this line less the other, so that a positive one is a higher binding energy. Its initial-state part is the change in the depth of the shell's Kohn–Sham level without a hole, and its final-state part is the rest, which is negative where the hole is better screened. Satellites, multiplets and vibrations are left out.", "method": "Plane-wave PAW DFT in VASP 6.6.1, in r²SCAN, HSE06, RPBE and PBEsol, all on that one structure, with a cutoff of 450 eV, real-space projectors, Gaussian smearing of 0.05 eV and a cube 19 Å wide, with the Coulomb kernel cut off. The PAW files are Mn_sv, C and O. Each energy is the difference of two self-consistent total energies, with and without the hole (ΔSCF). The hole is spherical and has no spin, and the rest of the core is frozen. The runs have no spin. The electron leaves the molecule. With a hole the bands' fillings are held, with few or no empty bands, so VASP's warnings of too few bands and of their order are expected. The energy is minimised until a step gains under 3 meV, or for at most 40 steps (twice, if those still gain over 30), in PBEsol from the ground state's orbitals, and then in each other functional from the last one's. That aims at the state which grows out of the ground state, though where the hole pulls an empty level down, electrons can drift into it. Charges are Bader's, from critic2, and count the hole's own. They're only a rough guide to a shift, since a hole makes its atom's basin swell, and the border between two atoms of one element moves easily.", "scale": "The calculation gives only differences, so each functional is made to match one measured line of each element, which no shift depends on: Mn 2p3/2 at 638.7 eV from the Fermi level in ferromagnetic MnP (as given by Grosvenor, 2008), with HSE06 made to match r²SCAN on Mn(MeCp)(CO)3 gas instead; C 1s at 290.84 eV in CH4 gas (as given by Wang and Chong, 2025); O 1s at 539.9 eV in H2O gas (as given by Ozaki et al., 2016). ", "known_errors": "Our lab check was on free molecules. r²SCAN missed 90 measured shifts between two gases or two atoms of one by 0.14 eV on average, or 7% of their mean size (HSE06 by 0.16 eV, RPBE by 0.21 eV and PBEsol by 0.17 eV), and by 0.8 at most, and had the right sign in 86 of the 86 of 0.2 eV or more. That met our own marks. It didn't cover all of this molecule's elements. A transition metal's own line in a compound is less sure: r²SCAN missed 6 measured shifts of Ti, Cr, Fe and Co between gases by 0.45 eV on average, or 18% (HSE06 by 0.30 eV). The scale of Mn is set in a metallic crystal, and carries over to other materials less well. On such scales r²SCAN's binding energies of gases were off from measurements by -0.1 to +0.1 eV for Sn, -1.2 to -0.3 eV for Ti, -1.1 to -0.3 eV for Cr, +0.3 to +0.4 eV for Fe and +0.2 to +0.9 eV for Co (at most 0.3%), and no other element was tested. A distance between such a line and another element's has that error too, and shifts between like compounds should be surer. On the molecules by which we chose the PAW files, r²SCAN's shifts differed on average from those of all-electron PySCF, whose whole core relaxes, by 0.05 eV for C (1%; 10 molecules; 0.03 eV in the final-state part alone) and 0.03 eV for O (2%; 8 molecules; 0.05 eV in the final-state part alone). No all-electron calculation has tested the frozen core of Mn. A line also depends on its structure: bonds 0.02 Å shorter moved one molecule's Hf 4f by 0.22 eV.", "lines": [{"line": "Mn 2p3/2", "atom": "Mn1", "which_is": "Mn bonded to 5 C and Mn", "atoms_like_it_with_itself": 2, "bond_lengths_ang": {"C": [1.79, 1.84, 1.84, 1.84, 1.84], "Mn": [2.92]}, "binding_energy_eV": {"r²SCAN": 646.85, "HSE06": 646.75, "RPBE": 646.82, "PBEsol": 646.97}, "shifts": [{"from": "free Mn(MeCp)(CO)3's Mn bonded to 8 C", "eV": {"r²SCAN": 0.81, "HSE06": 0.71, "RPBE": 0.76, "PBEsol": 0.79}, "initial-state_part_in_r²SCAN_eV": 1.12, "final-state_part_in_r²SCAN_eV": -0.31}], "in_r²SCAN": {"bader_charge_without_and_with_the_hole_e": [0.91, 0.72]}}, {"line": "C 1s", "atom": "C2", "which_is": "C bonded to O and Mn", "atoms_like_it_with_itself": 10, "bond_lengths_ang": {"O": [1.14], "Mn": [1.84]}, "binding_energy_eV": {"r²SCAN": 293.58, "HSE06": 293.88, "RPBE": 293.23, "PBEsol": 293.59}, "shifts": [{"from": "free CH4's C bonded to 4 H", "eV": {"r²SCAN": 2.74, "HSE06": 3.04, "RPBE": 2.39, "PBEsol": 2.75}, "initial-state_part_in_r²SCAN_eV": 4.46, "final-state_part_in_r²SCAN_eV": -1.72}], "in_r²SCAN": {"bader_charge_without_and_with_the_hole_e": [0.95, 0.36], "range_of_the_like_atoms'_initial-state_shifts_from_this_one_eV": [-0.23, 0.0]}}, {"line": "O 1s", "atom": "O3", "which_is": "O bonded to C", "atoms_like_it_with_itself": 10, "bond_lengths_ang": {"C": [1.14]}, "binding_energy_eV": {"r²SCAN": 539.87, "HSE06": 539.83, "RPBE": 539.63, "PBEsol": 539.86}, "shifts": [{"from": "free H2O's O bonded to 2 H", "eV": {"r²SCAN": -0.03, "HSE06": -0.07, "RPBE": -0.27, "PBEsol": -0.04}, "initial-state_part_in_r²SCAN_eV": 2.69, "final-state_part_in_r²SCAN_eV": -2.72}], "in_r²SCAN": {"bader_charge_without_and_with_the_hole_e": [-1.14, -0.68], "range_of_the_like_atoms'_initial-state_shifts_from_this_one_eV": [-0.33, 0.0]}}], "agreement_of_the_functionals": {"shifts_whose_sign_they_agree_on": 2, "shifts_whose_sign_they_disagree_on": 0, "other_shifts_within_0.1_eV_of_zero_in_one_or_more": 1, "their_mean_span": "0.33 eV, or 28% of the shifts' mean size"}, "structure": {"about": "In Å. The atoms with lines are numbered.", "atoms": ["Mn1 0.00 0.00 0.00", "C2 -1.14 -0.57 1.32", "O3 -2.27 0.03 -1.93", "Mn -0.85 2.69 0.73", "C -2.55 2.00 0.74", "O -3.62 1.59 0.76", "C -1.00 2.98 -1.08", "O -1.10 3.18 -2.20", "C -0.62 2.15 2.46", "O -0.49 1.82 3.55", "C -1.37 4.34 1.17", "O -1.71 5.40 1.46", "C 0.93 3.13 0.64", "O 2.04 3.42 0.59", "C 1.06 0.82 -1.25", "O 1.72 1.32 -2.04", "C -1.40 0.03 -1.18", "C 1.32 0.23 1.25", "O 2.15 0.36 2.03", "C 0.52 -1.65 -0.45", "O 0.85 -2.71 -0.73", "O -1.85 -0.94 2.14"]}, "run_times": ["the ground state of a molecule in VASP, in PBEsol and then RPBE and then r²SCAN and then HSE06 (22 atoms): 605 s on 16 vCPUs (AMD EPYC).", "a core hole of a molecule in VASP, in PBEsol and then RPBE and then r²SCAN and then HSE06, 3 runs (22 atoms): 490 to 504 s each on 16 vCPUs (AMD EPYC, Intel Xeon)."]}